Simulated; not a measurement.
{"formula": "ZrNb5", "space_group": "Cmmm", "property": "surface energy and work function", "of": {"face": "(1 1 0)", "termination": "half a plane of Zr, with Nb at 0.75 Å beneath it as cut"}, "method": {"name": "r²SCAN on a slab", "program": "dft", "known_error": "In our r²SCAN tests, work functions were 0.2 eV too low on average and up to 0.7 (37 faces of 16 crystals), and five elements' mean surface energies within 21% of measurement; compounds' are untested."}, "notes": ["The surface stress is rough: in our test on one face of a metal, it went from 0.8 to 1.9 N/m with the mesh and the thickness.", "The cut leaves half of one plane on each side, and a face that ends in a whole plane can have very different values.", "The cut breaks 34.2 Nb–Nb (2.81 to 3.52 Å) and 26.6 Zr–Nb (2.94 to 3.34 Å) bonds per nm², for the two new faces together.", "The slab is bare and stoichiometric. A learned potential (PET-OMat) chose its cut and starting positions, from which r²SCAN relaxed it. A reconstruction may have been missed, and no other thickness was tried."], "structure": {"cell": {"a": 4.725, "b": 10.081, "c": 4.722}, "sites": [["Zr", "2a", 0, 0, 0], ["Nb", "2c", 0.5, 0, 0.5], ["Nb", "4i", 0, 0.327, 0], ["Nb", "4j", 0, 0.1745, 0.5]], "relaxed_in": "r²SCAN", "starting_structure": "a calculated one from the Alexandria database", "slab": {"atoms": 48, "thickness_A": 17.1, "surface_cell": {"a": 4.72, "b": 11.13, "gamma": 90.0}}}, "values": {"surface_energy_J_per_m2": 2.25, "work_function_eV": 3.72, "tensile_surface_stress_averaged_over_directions_N_per_m": 2.0, "outer_atoms_move_out_from_slab_middle_A": {"Zr": -0.19}}, "ground_state": {"method": "r²SCAN", "program": "dft", "energy_above_hull_meV_per_atom": 54, "magnetic_order": "none"}, "notes_on_the_results": {"notes": ["Another cut of this face gives 2.25 J/m², as the mean of its two sides."]}, "run_times": {"this_property": ["The learned potential PET-OMat, first guess at the structure, which DFT may not use (6 atoms): 8 s on 4 vCPUs (AMD EPYC).", "The learned potential PET-OMat, screening and relaxations of candidate slabs, 4 runs (at most 112 atoms): from 37 s (1 face) to 3.0 min (14 faces) on 16 vCPUs (AMD EPYC), summing to 5.2 min.", "r²SCAN relaxation in a fixed cell, 4 runs (cell with vacuum): from 24 s (18 atoms, 64 k-points, 5 steps) to 1.7 min (24 atoms, 56 k-points, 6 steps) on 16 vCPUs, summing to 3.8 min.", "r²SCAN single point, 8 runs: from 9 s (6 atoms, 2,016 k-points) to 81 s (24 atoms, 120 k-points, cell with vacuum) on 16 vCPUs, summing to 4.9 min.", "Together these used 3.7 vCPU-hours.", "These runs were for 4 cuts of its faces together."]}}